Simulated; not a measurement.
{"formula": "Cu8Au4In", "space_group": "Pmm2", "property": "optical response and colour of a metal", "method": {"name": "r²SCAN", "program": "dft", "known_error": "In our tests on 21 metals, its reflectance near 633 nm missed the measured one by 4 percentage points in the median, but by 19 to 28 in copper, TiN and AuAl₂, and in an earlier test by 38 in VN."}, "notes": ["The spectrum is that of independent particles, without local fields or spin–orbit coupling. The free electrons' damping isn't calculated, but taken as 0.1 eV. The transitions between bands are smeared by 0.1 eV, and their lifetimes, which would smooth peaks and dips, are left out.", "A reflectance is a flat surface's at normal incidence, and the colour is that of its mirror reflection in daylight. They and ε are means over polarisations. The film is free-standing and has that mean ε, and the sunlight is AM1.5G. The sphere is far smaller than the wavelength, and a value for a range is a mean over photon energy.", "r²SCAN puts the filled d bands of Cu and Au too high, so any transitions from them begin too low, in a true metal by some tenths of an eV.", "The lowest plasmon is taken as the first energy at which ε₁ rises through zero with an ε₂ under 2, or under 5 if that zero is sharp."], "values": {"unscreened_plasma_energy_of_free_electrons_eV": 6.53, "least_unscreened_plasma_energy_over_polarisations_eV": 5.59, "polarisation_of_plasmon_and_onset": "along a", "lowest_plasmon_eV": null, "interband_onset_eV": null, "reflectance_percent": {"450 nm": 60, "550 nm": 67, "633 nm": 70, "650 nm": 70}, "permittivity_at_633_nm": {"ε1": -12, "ε2": 14}, "interband_ε2": {"0.5 eV": 128, "0.75 eV": 51, "1 eV": 23, "1.25 eV": 14, "1.5 eV": 12, "2 eV": 13, "3 eV": 7.8, "5 eV": 5.0}, "plasmonic_quality_−ε1/ε2_at_633_nm": 0.86, "colour_CIELAB": {"L*": 86, "a*": 0, "b*": 6, "C*": 6}, "sunlight_absorbed_by_an_opaque_piece_percent": 25, "daylight_through_a_10_nm_film_percent": 31, "width_of_hyperbolic_range_eV": 0.0, "absorption_of_a_small_sphere_in_water_um2_per_um3": {"400 to 700 nm": 23, "700 to 1350 nm": 3.4}, "mean_interband_ε2_from_800_to_2500_nm": 37}, "structure": {"cell": {"a": 2.809, "b": 4.274, "c": 15.965}, "sites": [["Cu", "1a", 0, 0, 0], ["Cu", "1a", 0, 0, 0.2814], ["Cu", "1b", 0, 0.5, 0.0936], ["Cu", "1b", 0, 0.5, 0.6645], ["Cu", "1c", 0.5, 0, 0.4168], ["Cu", "1c", 0.5, 0, 0.6965], ["Cu", "1d", 0.5, 0.5, 0.2366], ["Cu", "1d", 0.5, 0.5, 0.5253], ["Au", "1a", 0, 0, 0.559], ["Au", "1b", 0, 0.5, 0.3796], ["Au", "1c", 0.5, 0, 0.1405], ["Au", "1d", 0.5, 0.5, 0.9428], ["In", "1a", 0, 0, 0.8346]], "relaxed_in": "r²SCAN", "starting_structure": "a calculated one from the Alexandria database"}, "ground_state": {"method": "r²SCAN", "program": "dft", "energy_above_hull_meV_per_atom": 93, "magnetic_order": "none"}, "notes_on_the_results": {"notes": ["The free electrons' plasma energy is 6.53 eV (7.2 along a, 6.7 along b and 5.6 along c). The plasmon is given for light polarised along a, where the crystal conducts best. That polarisation's ε₁ first rises through zero at 8.29 eV, but with an ε₂ of 2.7 that is too damped to count as a plasmon. With such a loss a zero counts only if its width is under a fifth of its energy, and this one's width is more than that energy. That polarisation has no plasmon up to 22 eV.", "For light polarised along a, the ε₂ of the transitions between bands is already over 1 at 0.3 eV, the lowest energy that is looked at, so no onset is given.", "The absorption of a small sphere of it in water has no strong, clear peak between 0.5 and 5 eV, but rises to 92 μm² per μm³ by 5 eV. The sphere's plasmon needs ε₁ near −3.5 and a small ε₂.", "From 7.79 eV to 8 eV, the highest that is looked at, ε₁ is negative for one polarisation and positive for another, and that is the widest of several such stretches. But to count as hyperbolic it has to be larger in size than ε₂ in both, and no such range is 0.05 eV wide. Within that stretch it comes nearest at 7.99 eV, where ε is −0.12 + 2.8i along a, 0.02 + 3.1i along b and 0.06 + 2.9i along c."]}, "run_times": {"this_property": ["r²SCAN single point with independent-particle optics (13 atoms, 308 k-points, 154-point k-mesh for the optics, 184 bands, k·p interpolation between the k-points): 6.8 min on 4 vCPUs (Intel Xeon)."]}}